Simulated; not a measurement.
{"formula": "Na6UMo4O18", "space_group": "P-1", "property": "band gap", "method": {"name": "HSE06, without phonons or spin–orbit coupling, but for the values that name the coupling", "program": "dft", "known_error": ""}, "notes": ["The change that spin–orbit coupling makes to the gap is from HSE06 made self-consistent with it.", "HSE06's band edges weren't searched for again with the coupling, so its gap with that may really be narrower.", "Coordinates of k are in the reciprocal axes of the conventional cell."], "caution": "The crystal's structure or ground state is in some doubt; see the notes after the results.", "values": {"band_gap_eV": 4.26, "gap_type": "direct", "valence_top_at": "zone-boundary point k = (0.5, 0.5, 0)", "conduction_bottom_at": "zone-boundary point k = (0.5, 0.5, 0)", "least_direct_gap_eV": 4.26, "band_gap_with_spin_orbit_eV": 4.09, "gap_type_with_spin_orbit": "indirect, but nearly direct", "least_direct_gap_with_spin_orbit_eV": 4.1}, "structure": {"cell": {"a": 7.014, "b": 9.679, "c": 13.458, "alpha": 73.22, "beta": 87.42, "gamma": 84.43}, "sites": [["Na", "2i", 0.033, 0.0825, 0.1173], ["Na", "2i", 0.1771, 0.5238, 0.5786], ["Na", "2i", 0.2419, 0.1658, 0.3369], ["Na", "2i", 0.2686, 0.708, 0.7804], ["Na", "2i", 0.3943, 0.7514, 0.0595], ["Na", "2i", 0.4702, 0.809, 0.4562], ["U", "2i", 0.0692, 0.3202, 0.8306], ["Mo", "2i", 0.0434, 0.1458, 0.5959], ["Mo", "2i", 0.2456, 0.4086, 0.0696], ["Mo", "2i", 0.3523, 0.5029, 0.3471], ["Mo", "2i", 0.4604, 0.0131, 0.828], ["O", "2i", -0.0124, 0.1492, 0.9079], ["O", "2i", -0.0009, 0.977, 0.6817], ["O", "2i", 0.082, 0.2649, 0.6745], ["O", "2i", 0.1224, 0.2877, 0.1685], ["O", "2i", 0.1546, 0.7796, 0.4832], ["O", "2i", 0.1239, 0.588, 0.0431], ["O", "2i", 0.143, 0.4964, 0.7565], ["O", "2i", 0.1619, 0.4505, 0.4339], ["O", "2i", 0.2492, 0.6117, 0.2243], ["O", "2i", 0.2678, 0.3418, 0.9581], ["O", "2i", 0.2416, 0.121, 0.5164], ["O", "2i", 0.2961, 0.8811, 0.8787], ["O", "2i", 0.3461, 0.0227, 0.0887], ["O", "2i", 0.3618, 0.1937, 0.8229], ["O", "2i", 0.4629, -0.0045, 0.2962], ["O", "2i", 0.5015, 0.6024, 0.3952], ["O", "2i", 0.477, 0.4087, 0.1092], ["O", "2i", 0.5175, 0.6596, 0.6605]], "relaxed_in": "r²SCAN", "starting_structure": "a measured one from the Crystallography Open Database"}, "ground_state": {"method": "r²SCAN", "program": "dft", "energy_above_hull_meV_per_atom": 15, "band_gap_eV": 2.67, "band_gap_with_spin_orbit_eV": 2.46, "magnetic_order": "none"}, "notes_on_the_results": {"notes": ["The conduction bands are as low at the zone-boundary point k = (0.5, 0, 0.5), to within 0.01 eV.", "A uranyl group also absorbs light from about 2.5 eV (Skrodzki et al., 2018, Sci. Rep. 8, 11629), by an excitation within the group, which a band gap leaves out.", "The remaining notes are on the crystal's structure and ground state.", "The crystal's relaxation moved far from the starting structure.", "The ground state's band edges weren't searched for again with spin–orbit coupling, so its gap with that may be too wide."]}, "run_times": {"this_property": ["HSE06 single point with band energies, 2 runs (58 atoms, 8 k-points): 4.6 min (bands at 1 k-point) and 26 min (bands at 6 k-points) on 32 vCPUs.", "HSE06+SOC single point with band energies (58 atoms, 8 k-points, bands at 1 k-point): 1.9 h on 8 vCPUs (AMD EPYC).", "Together these used 31 vCPU-hours."]}}